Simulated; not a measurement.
{"material": "amorphous SiO₂/largely crystalline HfO₂ with an oxide layer of 75% Dy and 25% Ce", "family": "dipole layers between amorphous silica and largely crystalline hafnia", "design": {"dopant": "Ce", "codopant": "Dy", "share": 75}, "added_cations_1e14_per_cm2": {"Ce": 1.81, "Dy": 5.44}, "method": "Learned potentials made this structure. NEP89 quenched the two films, and PET-MAD relaxed them, and then, with every mass set to 25 u, melted the middle of the stack at 5000 K, held it at 3200 K for 4.5 ps, cooled it to 1400 K in 9 ps and then to 100 K, and relaxed it. r²SCAN in our DFT code at 500 eV (PAW, Γ point, dipole correction) then relaxed it for up to 12 steps, towards 0.12 eV/Å. Atoms tagged 0 stayed where the potentials put them, and those tagged 2 moved as one body. The undoped stacks' and crystalline oxides' values were calculated beforehand in our DFT code, with the same PAW files. A threshold shift is the vacuum step of a blank, which is the same stack with a layer of HfO₂, less this stack's. The learned potential is poor for open 4f shells, so it melted Y in place of Dy, and only the DFT relaxation tells the two apart. There Dy is trivalent, with its 4f electrons held in the core, so their levels are left out of the gap.", "check_against_measurements": "This method missed its check: for six elements, differences between mean shifts were 0.32 V off, where 0.25 was allowed and predicting no change gives 0.44. That supports a large change's direction, and not its size. The other quantities are unchecked. No measured shift was compared for Ce. Measured with Dy alone, in other stacks: about −0.25 V from a 1 nm cap, of which an unknown share reached the interface (Van Elshocht et al., Journal of Vacuum Science and Technology B 27, 209, 2009).", "limits": "There is no silicon channel, gate metal or fixed charge, and the layer was put at the interface by hand. The potentials have no explicit long-range electrostatics. PET-MAD's energies favour large dipoles more than r²SCAN's do, so it probably exaggerates differences between layers. The slab's free faces can set its gap. The melt's height is fixed by an assumed volume for each oxide, which the added thickness mostly repeats.", "note": "This is one small glass. Its step scatters from glass to glass by 0.6 to 1.2 V, depending on the layer, so only the mean of many is a prediction. A state's shares are as our DFT code divides it among the atoms, and another division would give other shares.", "caution": "Some of these results are doubtful; see the notes after them.", "zero_of_the_shifts": "The blank only adds HfO₂ to HfO₂, which should shift nothing, yet its vacuum step lies 0.26 ± 0.05 V from that of the stack with no layer, for an unknown cause. So the zero of these shifts is unsure by about that much, and those from the blank were mostly more negative than the measured ones.", "threshold_shift_of_all_cells_V": {"mean": -0.515, "standard_error": 0.065, "cells": 123, "mean_from_the_stack_with_no_layer": -0.246}, "r2SCAN": {"vacuum_step_hafnia_less_silica_eV": -0.92, "slab_gap_eV": 1.65, "highest_filled_state_shares": {"O": 0.94, "Si": 0.01, "Hf": 0.02, "Ce": 0.0, "Dy": 0.03}, "lowest_empty_state_shares": {"O": 0.05, "Si": 0.0, "Hf": 0.0, "Ce": 0.95, "Dy": 0.0}, "threshold_shift_V": -0.356, "largest_force_left_eV_per_angstrom": 0.099, "dopants": {"Ce": {"effective_coordination_number": 4.32, "oxygen_bond_angstrom": 2.223, "share_of_its_oxygens_on_Si": 0.0, "share_of_its_oxygens_on_Hf": 0.67}, "Dy": {"effective_coordination_number": 5.41, "oxygen_bond_angstrom": 2.267, "share_of_its_oxygens_on_Si": 0.4, "share_of_its_oxygens_on_Hf": 0.44}}, "Si_O_Si_bridges": 43, "oxygens_on_one_Si": 10, "O_O_bonds": 0}, "structure_from_the_learned_potentials": {"cell_angstrom": [10.5, 10.5, 29.0], "elements": "O O O O O O Si O Si Si Si O O O O O Si Si Si O O O O O O Si Si Si O O O Si O O O O Si O O O O Si O O O O Si Si O O Si Si O O Si O O O O O Si Si Si Si O O O Si O O O Si O O Hf O O Hf Hf Hf O O O Hf O O O O Hf O O O Hf O O Hf O O O O Hf O Hf O O Hf O O O O O O Hf Hf Hf O Hf Hf O O O Hf Hf O Hf O O O Hf O Hf O O O O O O O O Hf Hf O O Hf O O Ce O Ce O O O O Dy O Dy Dy Dy O O Dy Dy O O O", "tags": "010001100100101110101101100111011110100001101111011100001100000110101010222211121121122122122121222111221222211122111111122211121211212121222211111111111111111111111", "positions_angstrom": [[2.609, 7.785, 8.067], [5.871, 3.229, 15.698], [5.663, 5.964, 8.284], [4.306, 8.141, 6.118], [8.296, 1.01, 5.955], [7.45, 0.46, 11.903], [8.693, 4.45, 11.181], [8.242, 5.737, 7.278], [5.286, 4.387, 8.217], [9.484, 2.898, 13.808], [10.488, 8.053, 6.232], [6.395, 3.799, 7.208], [4.802, 0.731, 10.154], [2.153, 3.563, 5.498], [5.286, 3.423, 9.487], [1.29, 9.808, 9.359], [2.679, 4.34, 11.524], [8.825, 5.439, 5.792], [1.281, 8.166, 8.918], [3.838, 4.085, 7.555], [6.638, 1.286, 14.066], [2.396, 2.976, 12.308], [0.274, 1.742, 5.788], [7.084, 4.371, 10.913], [6.484, 7.325, 12.084], [6.728, 1.001, 6.285], [0.624, 3.317, 6.033], [6.976, 2.16, 15.358], [7.669, 6.988, 9.582], [9.607, 0.253, 10.537], [6.477, 1.127, 7.913], [5.774, 0.194, 9.042], [1.882, 4.301, 10.04], [7.118, 9.886, 9.588], [4.313, 4.638, 11.454], [6.797, 8.0, 7.302], [0.654, 3.552, 9.262], [1.538, 8.068, 5.714], [9.853, 0.628, 7.983], [2.889, 5.972, 6.043], [6.051, 10.086, 5.861], [1.828, 7.339, 11.853], [0.925, 1.938, 9.585], [4.785, 4.361, 5.138], [4.911, 10.4, 12.691], [9.713, 4.012, 9.948], [6.09, 1.02, 12.602], [0.169, 0.533, 9.344], [9.567, 6.902, 5.494], [8.926, 3.447, 12.409], [8.142, 10.059, 10.785], [7.812, 7.183, 11.207], [9.976, 4.324, 5.463], [4.895, 9.647, 8.183], [7.15, 6.618, 8.096], [6.222, 2.207, 5.301], [2.188, 5.762, 12.252], [1.203, 7.377, 10.31], [7.487, 4.775, 5.029], [0.604, 3.731, 7.587], [3.409, 4.463, 6.021], [5.507, 8.925, 6.864], [6.265, 3.812, 5.588], [5.593, 3.719, 11.033], [3.177, 8.293, 11.809], [0.049, 7.833, 7.884], [8.9, 4.86, 18.189], [2.859, 7.511, 6.483], [8.885, 6.006, 11.608], [9.984, 9.557, 5.883], [5.63, 2.452, 12.016], [9.77, 0.587, 6.376], [8.915, 3.62, 21.957], [1.922, 8.871, 21.964], [7.165, 10.284, 22.442], [3.665, 1.225, 23.971], [0.058, 4.856, 20.343], [1.943, 8.92, 19.567], [1.867, 3.523, 19.826], [5.417, 2.372, 23.545], [1.246, 4.349, 18.157], [3.723, 8.352, 18.403], [3.671, 8.916, 23.922], [0.15, 0.851, 18.169], [3.466, 1.095, 15.806], [1.918, 6.149, 22.154], [7.168, 6.475, 23.966], [1.837, 10.236, 18.035], [7.167, 5.034, 22.44], [1.918, 3.621, 21.959], [2.021, 6.802, 19.438], [5.42, 3.618, 21.958], [3.666, 10.284, 22.445], [5.692, 7.158, 19.49], [8.917, 8.869, 21.96], [7.226, 6.115, 18.522], [0.169, 6.475, 23.968], [5.416, 0.897, 22.156], [7.168, 1.226, 23.967], [0.795, 7.829, 12.962], [7.488, 9.271, 16.198], [0.386, 6.056, 16.555], [8.916, 2.372, 23.542], [3.668, 3.667, 23.916], [7.338, 0.955, 16.401], [1.919, 7.62, 23.546], [1.918, 0.899, 22.156], [0.167, 1.227, 23.969], [3.669, 6.473, 23.967], [3.637, 9.99, 20.357], [2.73, 3.976, 15.154], [3.714, 4.891, 20.322], [0.167, 10.286, 22.445], [3.668, 5.034, 22.44], [9.076, 8.925, 19.778], [7.193, 9.964, 20.195], [5.441, 3.426, 19.778], [3.894, 6.274, 18.764], [7.21, 4.77, 20.276], [0.618, 1.819, 16.545], [3.497, 2.728, 19.102], [5.418, 7.621, 23.542], [1.917, 2.372, 23.544], [0.166, 8.917, 23.92], [5.309, 9.1, 19.699], [7.429, 7.479, 17.118], [5.667, 2.18, 18.199], [8.917, 0.896, 22.154], [0.164, 6.181, 18.626], [5.416, 8.869, 21.957], [7.217, 1.023, 18.513], [8.896, 2.263, 18.158], [5.418, 6.146, 22.152], [0.36, 2.195, 19.714], [7.165, 8.918, 23.917], [8.901, 9.222, 14.907], [7.167, 3.668, 23.918], [3.44, 5.689, 16.963], [0.164, 3.668, 23.915], [0.167, 5.036, 22.441], [8.918, 7.621, 23.545], [8.918, 6.148, 22.154], [0.208, 10.051, 20.308], [8.9, 3.49, 19.834], [1.777, 0.156, 13.055], [8.878, 10.121, 18.095], [2.101, 5.968, 15.235], [0.172, 3.813, 14.43], [3.847, 9.697, 16.404], [8.719, 7.003, 19.581], [8.38, 3.013, 15.047], [5.767, 9.096, 15.208], [10.064, 1.42, 13.671], [10.213, 9.702, 13.29], [0.177, 8.204, 18.67], [1.79, 2.047, 14.279], [4.09, 3.275, 16.81], [10.107, 3.75, 16.602], [3.298, 7.937, 14.982], [7.24, 2.262, 20.157], [4.925, 8.252, 13.319], [3.094, 0.051, 11.399], [5.877, 9.914, 17.939], [8.641, 8.636, 11.425], [5.501, 4.844, 18.3]]}, "structure_after_r2SCAN": {"cell_angstrom": [10.5, 10.5, 29.0], "elements": "O O O O O O Si O Si Si Si O O O O O Si Si Si O O O O O O Si Si Si O O O Si O O O O Si O O O O Si O O O O Si Si O O Si Si O O Si O O O O O Si Si Si Si O O O Si O O O Si O O Hf O O Hf Hf Hf O O O Hf O O O O Hf O O O Hf O O Hf O O O O Hf O Hf O O Hf O O O O O O Hf Hf Hf O Hf Hf O O O Hf Hf O Hf O O O Hf O Hf O O O O O O O O Hf Hf O O Hf O O Ce O Ce O O O O Dy O Dy Dy Dy O O Dy Dy O O O", "tags": "010001100100101110101101100111011110100001101111011100001100000110101010222211121121122122122121222111221222211122111111122211121211212121222211111111111111111111111", "positions_angstrom": [[2.609, 7.785, 8.067], [6.176, 3.362, 15.578], [5.663, 5.964, 8.284], [4.306, 8.141, 6.118], [8.296, 1.01, 5.955], [7.511, 0.452, 11.854], [8.786, 4.47, 11.119], [8.242, 5.737, 7.278], [5.286, 4.387, 8.217], [9.728, 2.936, 13.677], [10.488, 8.053, 6.232], [6.395, 3.799, 7.208], [4.901, 0.742, 10.162], [2.153, 3.563, 5.498], [5.32, 3.415, 9.476], [1.318, 9.814, 9.324], [2.785, 4.344, 11.449], [8.825, 5.439, 5.792], [1.285, 8.17, 8.907], [3.838, 4.085, 7.555], [6.764, 1.347, 14.0], [2.54, 2.957, 12.193], [0.274, 1.742, 5.788], [7.179, 4.37, 10.853], [6.595, 7.306, 12.065], [6.728, 1.001, 6.285], [0.624, 3.317, 6.033], [7.225, 2.24, 15.24], [7.703, 6.982, 9.563], [9.675, 0.258, 10.531], [6.477, 1.127, 7.913], [5.823, 0.168, 9.033], [1.968, 4.311, 9.98], [7.181, 9.863, 9.551], [4.414, 4.683, 11.413], [6.797, 8.0, 7.302], [0.72, 3.561, 9.238], [1.538, 8.068, 5.714], [9.853, 0.628, 7.983], [2.889, 5.972, 6.043], [6.051, 10.086, 5.861], [1.938, 7.338, 11.802], [0.973, 1.946, 9.556], [4.785, 4.361, 5.138], [4.998, 10.423, 12.667], [9.785, 4.047, 9.882], [6.175, 1.046, 12.562], [0.211, 0.55, 9.319], [9.567, 6.902, 5.494], [9.069, 3.457, 12.32], [8.209, 10.05, 10.748], [7.906, 7.181, 11.173], [9.976, 4.324, 5.463], [4.895, 9.647, 8.183], [7.15, 6.618, 8.096], [6.222, 2.207, 5.301], [2.282, 5.758, 12.183], [1.23, 7.392, 10.303], [7.487, 4.775, 5.029], [0.604, 3.731, 7.587], [3.409, 4.463, 6.021], [5.507, 8.925, 6.864], [6.265, 3.812, 5.588], [5.682, 3.741, 11.004], [3.298, 8.275, 11.713], [0.049, 7.833, 7.884], [9.195, 4.92, 18.006], [2.859, 7.511, 6.483], [8.985, 6.016, 11.564], [9.984, 9.557, 5.883], [5.716, 2.477, 11.981], [9.77, 0.587, 6.376], [9.247, 3.691, 21.757], [2.254, 8.942, 21.764], [7.497, 10.356, 22.242], [3.997, 1.296, 23.771], [0.382, 4.938, 20.138], [2.261, 8.976, 19.399], [2.178, 3.614, 19.626], [5.749, 2.443, 23.345], [1.544, 4.41, 17.941], [4.036, 8.421, 18.222], [4.003, 8.987, 23.722], [0.455, 0.913, 18.01], [3.749, 1.203, 15.688], [2.25, 6.22, 21.954], [7.5, 6.547, 23.766], [2.158, 10.295, 17.848], [7.499, 5.106, 22.24], [2.25, 3.692, 21.759], [2.333, 6.871, 19.236], [5.752, 3.689, 21.758], [3.998, 10.355, 22.245], [6.002, 7.222, 19.296], [9.249, 8.94, 21.76], [7.53, 6.175, 18.335], [0.5, 6.546, 23.768], [5.748, 0.969, 21.956], [7.499, 1.297, 23.766], [0.964, 7.842, 12.955], [7.725, 9.353, 16.067], [0.634, 6.126, 16.375], [9.248, 2.444, 23.342], [4.0, 3.738, 23.716], [7.614, 1.035, 16.268], [2.251, 7.691, 23.346], [2.249, 0.97, 21.956], [0.498, 1.298, 23.769], [4.001, 6.545, 23.767], [3.961, 10.058, 20.154], [2.996, 4.021, 14.973], [4.042, 4.975, 20.116], [0.499, 10.357, 22.244], [3.999, 5.106, 22.24], [9.39, 8.991, 19.586], [7.514, 10.036, 20.008], [5.76, 3.521, 19.587], [4.205, 6.347, 18.555], [7.526, 4.852, 20.078], [0.922, 1.874, 16.378], [3.797, 2.823, 18.889], [5.75, 7.692, 23.342], [2.249, 2.443, 23.344], [0.498, 8.988, 23.72], [5.635, 9.154, 19.531], [7.704, 7.556, 16.951], [5.977, 2.255, 18.036], [9.249, 0.967, 21.954], [0.458, 6.259, 18.432], [5.747, 8.94, 21.757], [7.526, 1.104, 18.36], [9.23, 2.319, 17.996], [5.75, 6.218, 21.952], [0.701, 2.269, 19.531], [7.497, 8.989, 23.716], [9.12, 9.314, 14.768], [7.499, 3.74, 23.718], [3.731, 5.736, 16.769], [0.496, 3.739, 23.715], [0.499, 5.107, 22.241], [9.25, 7.692, 23.345], [9.25, 6.219, 21.954], [0.529, 10.135, 20.092], [9.218, 3.564, 19.652], [1.983, 0.142, 13.044], [9.179, 10.18, 17.907], [2.347, 5.999, 15.066], [0.422, 3.861, 14.27], [4.111, 9.798, 16.297], [9.03, 7.078, 19.373], [8.652, 3.034, 14.929], [5.981, 9.171, 15.092], [10.307, 1.463, 13.529], [10.396, 9.748, 13.147], [0.496, 8.279, 18.488], [2.019, 2.069, 14.189], [4.369, 3.364, 16.651], [10.394, 3.807, 16.444], [3.529, 7.966, 14.896], [7.566, 2.348, 19.988], [5.075, 8.282, 13.261], [3.206, -0.002, 11.339], [6.177, 9.988, 17.774], [8.729, 8.631, 11.366], [5.812, 4.921, 18.096]]}, "notes_on_the_results": {"known_limit": "Where our DFT code holds a lanthanide's 4f shell in the core, it uses pslibrary's PAW files with an added f projector. That projector was set by agreement with VASP, so a repeat in VASP isn't wholly independent. "}, "run_times": ["melt and quench of 2 cells with the learned potential PET-MAD, 64 runs (165 atoms): 2,135 to 6,013 s each on 4 vCPUs (AMD EPYC, Intel Xeon).", "r²SCAN relaxation in our DFT code, 128 runs (165 atoms): 300 to 4,334 s each on 16 vCPUs (AMD EPYC, Intel Xeon).", "HSE06 single point in our DFT code, 4 runs (165 atoms): 596 to 1,143 s each on 16 vCPUs (AMD EPYC, Intel Xeon)."]}